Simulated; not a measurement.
{"formula": "Ba2Ni2Zn", "space_group": "R-3m", "property": "a calculation that gave no result", "of": {"calculation": "magnetocrystalline anisotropy", "settings": {"functional": "r2SCAN", "self-consistent": false}}, "method": {"name": "magnetocrystalline anisotropy, for the crystal as relaxed in r²SCAN+rVV10", "program": "dft"}, "notes": ["The remaining notes are on the crystal's structure and ground state.", "r²SCAN+rVV10 can give a metal moments that are too large, or that the real one lacks, and can choose the wrong order."], "caution": "The crystal's structure or ground state is in some doubt; see the notes after the results.", "structure": {"cell": {"a": 4.219, "c": 27.405}, "sites": [["Ba", "6c", 0, 0, 0.4259], ["Ni", "6c", 0, 0, 0.3215], ["Zn", "3a", 0, 0, 0]], "relaxed_in": "r²SCAN+rVV10", "starting_structure": "a calculated one from the Alexandria database"}, "ground_state": {"method": "r²SCAN+rVV10", "program": "dft", "energy_above_hull_meV_per_atom": 5, "magnetic_order": "ferromagnetic", "kind_of_order_is_decided_in_this_method": false}, "notes_on_the_results": {"notes": ["The anisotropy is not settled, since the spins' response to spin–orbit coupling could not be solved.", "The remaining notes are on the crystal's structure and ground state.", "The magnetic order is undecided, since a rougher run with opposed spins, which are slight within the atomic spheres, ended near or below parallel spins and wasn't followed up."]}, "run_times": {"this_calculation": ["r²SCAN single point with force-theorem magnetic anisotropy, stopped by an error (5 atoms, 392 k-points, spin-polarised): 26 s on 16 vCPUs (AMD EPYC)."]}}